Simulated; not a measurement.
{"formula": "Mg2CdO3", "space_group": "P-3m1", "property": "point defect", "of": {"defect": "In on Cd's site"}, "method": {"name": "r²SCAN supercell at one k-point, searched from several starting structures in PBEsol, corrected for its size, and set against HSE06's band edges", "program": "VASP 6.6.1, with our DFT code for the band edges and the permittivity, and pydefect 0.10.1 for the correction"}, "notes": ["Charges from +1 to −1 were calculated, in a supercell of 72 atoms whose images lie 9.9 Å apart. There, at one mean-value k-point, away from Γ, VASP relaxed ten defect structures with PBEsol, and then, with r²SCAN, the best at each charge that the defect held. A relaxation stops, often at its first step in the second functional, once it is predicted to gain under 4 meV more in the first or 8 meV in the second, and that gain is counted. One that runs out of steps may have up to 50 meV left. The size correction (after Kumagai and Oba) uses a static permittivity of 12.3 to 13.3 by axis.", "The remaining notes are on the crystal's structure and ground state.", "The gap in r²SCAN is typically 20 to 30% too narrow, by our tests."], "caution": "Some of these results are doubtful; see the notes after them.", "values": {"host_band_gap_eV": 3.65, "stable_charges": [1, 0], "transition_levels": [{"charges": "+1/0", "above_valence_band_eV": 3.62, "below_conduction_band_eV": 0.03, "kind": "shallow donor"}], "formation_energy_with_fermi_level_at_valence_band_top_eV": {"+1": -2.37, "0": 1.25}, "formation_energy_with_fermi_level_in_mid_gap_eV": -0.54, "growth_for_these_energies": {"favours_the_defect": "most", "chemical_potentials_from_elements_at_0_K_eV": {"In": -0.92, "Cd": 0.0}, "in_equilibrium_with": ["the phases into which the crystal would decompose, in its place", "elemental Cd", "solid CdO from the Materials Project", "solid CdIn₂O₄ from the Materials Project"]}}, "structure": {"cell": {"a": 3.08, "c": 7.702}, "sites": [["Mg", "2d", "1/3", "2/3", 0.344], ["Cd", "1a", 0, 0, 0], ["O", "1b", 0, 0, 0.5], ["O", "2d", "1/3", "2/3", 0.8055]], "relaxed_in": "r²SCAN", "starting_structure": "a calculated one from the Open Quantum Materials Database"}, "ground_state": {"method": "r²SCAN", "program": "our DFT code", "energy_above_hull_meV_per_atom": 53, "magnetic_order": "none"}, "notes_on_the_results": {"notes": ["Aligned by the mean electrostatic potential, HSE06's valence-band top lies 0.80 eV below r²SCAN's, and its conduction-band bottom 0.13 eV above r²SCAN's, whose gap is 2.72 eV with the supercell's settings. Unless it is said below, a deep level stays put while those edges move, so its depth changes by that edge's shift.", "The level (+1/0) is shallow: no deeper state of its electron was found by a search that began in PBEsol, and a hydrogen-like model with a calculated band mass of 0.33 free-electron masses binds it by roughly 0.026 eV.", "At a charge of +1, it has 6 O at 2.21 Å, where Cd had 6 O at 2.32 Å.", "These energies put the crystal 53 meV per atom above its competing phases of other formulas, so it is taken as level with them, which narrows the chemical potentials' range or fixes them.", "At a charge of −1 the extra electrons spread widely from each of the search's usual starting structures that settled in PBEsol, whose conduction band lies too low. So three distorted starting structures were relaxed again at a k-point where that band lies 0.57 eV higher. The lowest structure that kept those electrons localised was relaxed in r²SCAN at the usual k-point, and kept them there too.", "With the Fermi level at the valence-band top, the formation energy is 5.83 eV at a charge of −1. By these runs that charge is never stable, and in a larger cell the defect may not keep it.", "O₂ is taken as no richer than at 1000 K and 1 bar, and all else is at 0 K. With the Fermi level less than 2.37 eV above the valence-band top its energy is below zero, so it would form until it had pushed the Fermi level back. No growth is in equilibrium with so unstable a crystal. Its own atoms' chemical potentials are on average 0.05 eV higher than those that are used, and one element's may be many times that, which would shift the formation energies, but not the levels.", "Only the nearest neighbours are listed, so longer bonds may be left out. HSE06 often makes so wide a gap too narrow, by a few tenths of an eV or, in the widest, by over 2 eV, so levels may lie further from one edge or both than is given, and one just inside the true gap may be missed. The edges' error also passes into the formation energies of charged states, and of those with a shallow or localised carrier."], "on_the_method": {"known_error": "Twenty donors' levels were 0.15 eV from measured ones on average, but the seven deeper than 0.1 eV were 0.4 off and the worst 1.4; formation energies were 0.5 eV off for Schottky and Frenkel pairs, nearly all in halides, and a like calculation of neutral oxygen vacancies was 0.8 eV off."}}, "run_times": {"this_property": ["Our DFT code, r²SCAN single point (6 atoms, 144 k-points): 4 s on 4 vCPUs (Intel Xeon 6975P-C).", "Our DFT code, HSE06 single point with band energies (6 atoms, 144 k-points, bands at 3 k-points): 22 s on 16 vCPUs (Intel Xeon).", "Our DFT code, r²SCAN single point with band energies (6 atoms, 400 k-points, bands at 4 k-points): 8 s on 4 vCPUs (Intel Xeon).", "Our DFT code, r²SCAN DFPT Γ-point phonons, permittivity and Born charges with their ground state (6 atoms, 243 k-points, further k-points of its own for the field's response): 14 s on 16 vCPUs (AMD EPYC).", "pydefect, finite-size charge corrections, 13 runs: 2 to 3 s each on 4 vCPUs (AMD EPYC), summing to 27 s.", "Its runs, timed or not, include those on the perfect crystal, and any on an element, but not those behind its hull of competing phases."]}}